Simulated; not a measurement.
{"formula": "Y5Ga2Bi2", "space_group": "Cmce", "property": "electric field gradients and quadrupole couplings", "method": {"name": "r²SCAN+rVV10", "program": "dft", "known_error": "In our tests on 74 crystals, none a known magnet or with a U, 83 quadrupole couplings lay typically 10% from the measured ones, but small ones can be far off, and in four salts with nearly degenerate d orbitals Fe's Mössbauer splittings were mostly 1.6 to 3 times too large."}, "notes": ["The gradients are for atoms at rest. Vzz is the tensor's principal value of largest size. A coupling is the size of eQVzz/h, for the isotope's tabulated quadrupole moment Q (Stone, IAEA, INDC(NDS)-0833, 2021, and for Bi arXiv:2503.19488). A site's number counts its element's sites in the structure's order. The gradients are calculated with harder PAW data than usual, which can change the gradients at elements other than Bi by about a tenth.", "Spin–orbit coupling is left out, which can move the gradients at and beside Bi. In our tests it moved some heavy elements' by next to nothing, and Bi's in Bi₂Se₃ by over half.", "The gradients are those of the magnetic state, whose order, uneven filling of the orbitals or slight distortion can give a site a gradient or an asymmetry that the structure's symmetry forbids. Where it makes a site's atoms differ, the largest is given. An NQR line leaves out the hyperfine field of that order, which would split it."], "caution": "Some of these results are doubtful; see the notes after them.", "structure": {"cell": {"a": 15.442, "b": 7.972, "c": 7.979}, "sites": [["Y", "4a", 0, 0, 0], ["Y", "16g", 0.1265, 0.1688, 0.3319], ["Ga", "8f", 0, 0.1253, 0.6243], ["Bi", "8d", 0.207, 0, 0]], "relaxed_in": "r²SCAN+rVV10", "starting_structure": "a calculated one from the Alexandria database"}, "values": {"sites": {"Y1": {"Vzz_1e21_V_per_m2": 6.42, "asymmetry": 0.06}, "Y2": {"Vzz_1e21_V_per_m2": 1.43, "asymmetry": 0.79}, "Ga": {"Vzz_1e21_V_per_m2": 5.87, "asymmetry": 0.02, "isotope": "69Ga", "quadrupole_coupling_size_MHz": 24.3, "highest_NQR_line_MHz": 12.1}, "Bi": {"Vzz_1e21_V_per_m2": 5.35, "asymmetry": 0.52, "Vzz_axis": "at 82° to its shortest bond (to Y)", "isotope": "209Bi", "quadrupole_coupling_size_MHz": 54.5, "highest_NQR_line_MHz": 8.89}}}, "ground_state": {"method": "r²SCAN+rVV10", "program": "dft", "energy_above_hull_meV_per_atom": 0, "magnetic_order": "ferromagnetic", "kind_of_order_is_decided_in_this_method": false}, "notes_on_the_results": {"notes": ["By Löwdin's projections, Bi's p orbital along the axis of Vzz holds 1.30 electrons, and the two across it 1.31 each on average. These counts move charge from anions to cations, so they compare only between sites with like neighbours, and to about 0.03 electron. In our tests an imbalance of under 0.2 electron followed the gradient poorly.", "At Y1, Y2 and Ga, a coarser mesh of k-points may change the gradient by up to a quarter, or by 0.04 × 10²¹ V/m² where it is small.", "The remaining notes are on the crystal's structure and ground state.", "The magnetic order is undecided, since a rougher run with opposed spins, which are slight within the atomic spheres, ended near or below parallel spins and wasn't followed up. DFT often gives a metal weak moments that the real one lacks, so this one's may not be real."]}, "run_times": {"this_property": ["r²SCAN+rVV10 single point with electric field gradients, 2 runs (18 atoms, spin-polarised, 800 eV cutoff): 3.9 min (200 k-points) and 12 min (448 k-points) on 16 vCPUs (AMD EPYC).", "r²SCAN+rVV10 single point (18 atoms, 200 k-points, spin-polarised): 91 s on 16 vCPUs (AMD EPYC).", "Together these used 4.7 vCPU-hours."]}}